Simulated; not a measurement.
{"fragment": "Ru(chd)(CO)3", "formula": "RuC9H8O3", "covered_by": "CO*, 12 in the cell, or 7.5 a nm²", "abbreviations": {"chd": "1,3-cyclohexadiene, C6H8"}, "face": "Ru(0001)", "about": "Part of a network of reactions for the thermal atomic layer deposition of Ru on itself. The slab was cut from the crystal at rev-vdW-DF2's lattice (a = 2.711, c = 4.276 Å), and is 6.4 Å thick, with its lowest 50% of atoms held. In rev-vdW-DF2's tests of this slab with Cl, CO and an adatom, a finer k-mesh than the energies' moved an energy of adsorption by up to 0.01 eV (0.5%), a wider cell (where the site was the same) by 0.01 eV (0.6%), and more held layers by 0.07 eV (3.3%), where the percentages are of those energies' mean size.", "method": "Plane-wave PAW DFT in our DFT code. rev-vdW-DF2 made the structures and vibrations, from starts that learned potentials proposed, and r²SCAN+rVV10, optB88-vdW and RPBE are single points on those structures. optB88-vdW is close kin to rev-vdW-DF2, so their agreement shows little. RPBE has no dispersion, so it binds large fragments too weakly, to the slab and to each other. A star marks what is adsorbed. Energies are electronic, with no zero-point energy unless they say so. PET-MAD ran with D3 dispersion. The slab is Ru100, with its lowest 50 atoms held, in a cell of 1.59 nm² by 25 Å, with a dipole correction. Its k-mesh is 2×2 shifted for structures and 3×3 shifted for energies, which are extrapolated from a Gaussian smearing of 0.2 eV. Each energy had a search for lower electronic states. rev-vdW-DF2's also tested for a magnet, and the other methods have spin only where it found one. In a bond or a structure the slab's atoms are marked (s) and the layer's (l), and z is from the slab's highest atom under the layer alone. Atoms count as bonded within 1.22 times the sum of their covalent radii plus 0.1 Å, and hollows of different stacking aren't told apart. Wavenumbers are with the slab held still, so by the reduced mass the stretch of a bond to one of its atoms is too low, by up to about half where that atom is much the lighter. The layer is held still too, so the stretch of a heavy atom's bond to one of its light atoms can be several times too low. The layer's copies are spectators, and whatever the equation names is added to them. Every structure has that same count, which stay whole on the slab but are arranged anew, and its energy is taken against the layer alone, as its own search arranged it, which needn't be the lowest way. What is added can squeeze the spectators into the rest of a small cell, which can cost more than on a wide face at this coverage. Only a metal atom that is added, bare or in a complex, may bond to spectators, and not if one of its ligands is their like. Any other bond to one counts as another species, and so as another step. Whether such a layer would form, or last at a process's temperature, isn't tested here.", "the_layer_alone_in_rev-vdW-DF2": {"copies_by_their_bonds": {"C to 1 Ru": 9, "C to 3 Ru": 3}}, "known_errors": ["Against 9 binding energies of H, O and small molecules on Ru, Rh and Ir, derived from measurements, the mean absolute error was 0.33 eV (29% of the mean size) in rev-vdW-DF2, 0.49 (43%) in r²SCAN+rVV10, 0.33 (29%) in optB88-vdW and 0.29 (25%) in RPBE. In rev-vdW-DF2, all of them were too strong. RPBE's error is mostly that of NH₃ and two alkanes, which it binds too weakly or not at all. In rev-vdW-DF2, 7 differences between them of over 0.2 eV (0.61 on average) were 25% off, and 100% had the right sign. So rev-vdW-DF2 missed our pass mark (0.2 eV and 25%, with differences under 50% off and 85% right in sign). Trends between faces are barely tested. No measured case had a halogen, a precursor or a large ligand, or was on Mo or a compound.", "In all 26 whole reactions that were checked against tabulated enthalpies (of metal halides, carbonyls and RuO₄), all four methods put the way from the gaseous precursor to the film too far uphill, by a mean 1.6 to 1.9 eV a molecule (47% to 57% of the mean size). Their spread doesn't show this error, and how it's shared among the steps is unknown.", "That check is of clean faces. Among spectators only two values were checked, water's binding among O on Ru and CO's barrier to burning among O on Rh (with 0.44 of a layer, against the measured 0.5), and the mean absolute error was 0.18 eV (20% of the mean size) in rev-vdW-DF2, 0.33 (37%) in r²SCAN+rVV10, 0.18 (21%) in optB88-vdW and 0.27 (30%) in RPBE. These are too few for a pass.", "A lower arrangement may exist. A fragment that is no step's reactant has seldom had such a start.", "Of 161 random states and tops on covered faces, a search twice as long from another seed found one lower by over 0.1 eV for 29 (18%), by 1.12 eV at most, and only a higher one for 25. It found one for 1 of the 2 that had none.", "In 14 random cases with no spin in the narrower cells, VASP's r²SCAN+rVV10 gave the saddles' heights over their two ends within 0.008 eV of this program's on average (1.0% of their mean size), and 0.04 eV at worst."], "search": "The learned potential PET-MAD relaxed 56 starts, and then 32 changes to the lowest. The starts brought the free molecule down onto the layer or into a hole in it, or took its poses from the clean face, so a lower form may lie behind a barrier. Another learned potential relaxed the lowest again. DFT relaxed 4 of the proposed structures.", "reaction": "Ru(chd)(CO)3(g) → Ru(chd)(CO)3*", "its_energy_eV": {"covered": {"rev-vdW-DF2": -3.39, "r²SCAN+rVV10": -4.01, "optB88-vdW": -3.03, "RPBE": 0.58, "range": "4.59 eV, 167% of their mean size (0.98 eV without RPBE)", "signs": "differ, but only by RPBE's"}, "clean": {"rev-vdW-DF2": -3.74, "r²SCAN+rVV10": -4.39, "optB88-vdW": -3.45, "RPBE": -1.2}}, "rise_from_the_clean_face_eV": {"rev-vdW-DF2": 0.34, "r²SCAN+rVV10": 0.38, "optB88-vdW": 0.41, "RPBE": 1.77, "range": "1.43 eV, 197% of their mean size (0.07 eV without RPBE)", "signs": "agree"}, "entrance": "PET-MAD pressed the molecule through the layer onto the slab and lifted it off in several ways, and DFT relaxed only the highest point of the lowest one or two, with the height of its centre held and springs that keep its bonds from stretching far, which can raise it. A point whose layer then moved by over 0.8 Å is passed over, so the easiest way in may be lower. It lay 5.6 Å from the slab, and at -0.23 eV against the free molecule in rev-vdW-DF2. So no clear barrier over the gas was seen, but the potential may hide one further in. The layer moved by up to 0.3 Å in that relaxation, so a point further in may lie higher.", "in_rev-vdW-DF2": {"bonded": "Ru to 3 Ru; C to 3 Ru (×3); O to 1 Ru (×3)", "bonded_on_the_clean_face": "Ru to 3 Ru; C to 3 Ru (×3); O to 1 Ru (×3)", "bonds_to_the_slab_Å": {"Ru1–Ru(s)": [2.77, 2.77, 2.77], "C16–Ru(s)": [2.18, 2.37, 2.42], "O17–Ru(s)": [2.17], "C18–Ru(s)": [2.19, 2.2, 2.21], "O19–Ru(s)": [2.15], "C20–Ru(s)": [2.17, 2.17, 2.23], "O21–Ru(s)": [2.14]}, "own_bonds_Å": {"Ru1–C2": 2.19, "Ru1–C4": 2.2, "C2–C4": 1.43, "Ru1–C6": 2.28, "C4–C6": 1.43, "C6–C8": 1.51, "C8–C11": 1.54, "Ru1–C14": 2.27, "C2–C14": 1.43, "C11–C14": 1.51, "Ru1–C16": 1.94, "C16–O17": 1.23, "Ru1–C18": 2.0, "C18–O19": 1.25, "Ru1–C20": 2.0, "C20–O21": 1.25}, "bader_charge_e": -1.0, "bader_charges_e": {"Ru1": 0.73, "C2": -0.09, "C4": -0.09, "C6": -0.1, "C8": 0.06, "C11": 0.06, "C14": -0.1, "C16": 0.47, "O17": -1.06, "C18": 0.39, "O19": -1.04, "C20": 0.36, "O21": -1.05}, "work_function_eV": {"the_layer_alone": 6.45, "with_it": 5.63}, "wavenumbers_cm-1": "75 79 94 117 127 141 145 168 174 182 248 282 295 318 323 339 356 387 399 404 425 430 436 511 520 535 546 602 611 775 830 838 867 880 937 952 991 998 1007 1065 1113 1131 1172 1211 1259 1307 1333 1395 1400 1411 1418 1432 1447 1448 1518 2913 2923 3000 3014 3048 3067 3093 3102", "to_the_nearest_spectators_Å": ["O21–C(l) 2.92", "O21–C(l) 2.94", "C18–C(l) 2.94"], "structure_Å": "Ru1 0.00 0.00 2.35; C2 -0.24 1.07 4.25; H3 -0.70 2.06 4.20; C4 -1.03 -0.12 4.29; H5 -2.12 -0.07 4.26; C6 -0.30 -1.34 4.17; H7 -0.88 -2.24 3.96; C8 1.02 -1.53 4.88; H9 0.80 -1.84 5.92; H10 1.57 -2.36 4.42; C11 1.86 -0.24 4.86; H12 2.85 -0.43 4.41; H13 2.06 0.13 5.88; C14 1.16 0.86 4.10; H15 1.77 1.73 3.84; C16 1.54 -0.95 1.66; O17 2.55 -1.54 2.04; C18 -1.59 -0.89 1.53; O19 -2.60 -1.48 1.99; C20 0.02 1.81 1.50; O21 0.05 2.97 1.98; Ru(s) -0.10 -1.55 0.06; Ru(s) -1.49 0.85 0.17; Ru(s) 1.29 0.83 0.04; Ru(s) 2.64 -1.56 -0.12; Ru(s) -2.84 -1.55 -0.15; Ru(s) -0.08 3.22 -0.15; C(l) -1.45 5.46 1.84; C(l) 1.44 5.56 1.83; C(l) -2.97 1.70 1.41"}, "run_times": ["a search for a fragment's layers with the learned potential PET-MAD (162 atoms): 6,387 s on 16 vCPUs (Intel Xeon).", "anneals by molecular dynamics, and relaxations with a learned potential, and not DFT (124 atoms): 108 s on one shared H100.", "relaxations with a learned potential, and not DFT, 2 runs (124 to 145 atoms): 2 s each on one shared H100.", "rev-vdW-DF2 relaxation of a slab in our DFT code, 8 runs (124 to 145 atoms): 232 to 740 s each on 16 vCPUs (AMD EPYC).", "rev-vdW-DF2 single point on a slab in our DFT code, with a search for lower electronic states, 4 runs (124 to 145 atoms): 62 to 3,045 s each on 16 vCPUs (AMD EPYC, Intel Xeon).", "a search for a fragment's poses with the learned potential PET-MAD (121 atoms): 662 s on 16 vCPUs (AMD EPYC).", "a search for a fragment's poses among spectators with the learned potential PET-MAD (145 atoms): 2,286 s on 16 vCPUs (Intel Xeon).", "r²SCAN+rVV10 single point on a slab in our DFT code, with a search for lower electronic states, 4 runs (124 to 145 atoms): 342 to 743 s each on 16 vCPUs (AMD EPYC, Intel Xeon).", "optB88-vdW single point on a slab in our DFT code, with a search for lower electronic states, 4 runs (124 to 145 atoms): 107 to 420 s each on 16 vCPUs (AMD EPYC, Intel Xeon).", "RPBE single point on a slab in our DFT code, with a search for lower electronic states, 4 runs (124 to 145 atoms): 110 to 328 s each on 16 vCPUs (AMD EPYC, Intel Xeon).", "rev-vdW-DF2 force constants of an adsorbate by finite differences in our DFT code, 4 runs (145 atoms): 1,414 to 1,883 s each on 16 vCPUs (AMD EPYC, Intel Xeon).", "rev-vdW-DF2 relaxation with a molecule's height held in our DFT code, with the learned potential PET-MAD choosing the steps, 2 runs (145 atoms): 740 to 929 s each on 16 vCPUs (Intel Xeon).", "a run of our DFT code that needed more memory, 2 runs (124 to 145 atoms): 436 to 525 s each on 16 vCPUs (Intel Xeon).", "rev-vdW-DF2 single point on a slab in our DFT code, with a search for lower electronic states, 2 runs (124 to 145 atoms): 513 to 594 s each on 32 vCPUs (AMD EPYC)."]}